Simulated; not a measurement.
{"formula": "HgAs2", "space_group": "P-3m1", "property": "point defect", "of": {"defect": "As vacancy"}, "method": {"name": "r²SCAN+rVV10 supercell at one k-point, searched from several starting structures in PBEsol, corrected for its size, and set against HSE06's band edges", "program": "VASP 6.6.1, with our DFT code for the band edges and the permittivity, and pydefect 0.10.1 for the correction", "known_error": "This sort of defect wasn't checked systematically, but donors' levels deeper than 0.1 eV were 0.4 eV from measured ones on average, and anion vacancies' 0.6 eV; formation energies were 0.5 eV off for Schottky and Frenkel pairs, nearly all in halides, and a like calculation of neutral oxygen vacancies was 0.8 eV off."}, "notes": ["The remaining notes are on the crystal's structure and ground state.", "With spin–orbit coupling a gap in r²SCAN+rVV10 is usually too narrow, so it needn't be nearer the real one than the gap without."], "caution": "Some of these results are doubtful; see the notes after them.", "values": {"stable_charges": null, "transition_levels": null, "formation_energy_with_fermi_level_at_valence_band_top_eV": null, "formation_energy_with_fermi_level_in_mid_gap_eV": null}, "structure": {"cell": {"a": 3.551, "c": 7.384}, "sites": [["Hg", "1a", 0, 0, 0], ["As", "2d", "1/3", "2/3", 0.4067]], "relaxed_in": "r²SCAN+rVV10", "starting_structure": "a calculated one from the Alexandria database"}, "ground_state": {"method": "r²SCAN+rVV10", "program": "our DFT code", "energy_above_hull_meV_per_atom": 38, "magnetic_order": "none"}, "notes_on_the_results": {"notes": ["The perfect crystal gains by a distortion that a defect or a carrier set off in another calculation, so it is probably unstable at 0 K, and these numbers are for the undistorted form.", "Charges from +3 to −1 were calculated, in a supercell of 54 atoms whose images lie 10.7 Å apart. There, at one mean-value k-point, away from Γ, VASP relaxed nine defect structures with PBEsol, and then, with r²SCAN+rVV10, the best at each charge that the defect held. A relaxation stops, often at its first step in the second functional, once it is predicted to gain under 4 meV more in the first or 8 meV in the second, and that gain is counted. One that runs out of steps may have up to 50 meV left. The size correction (after Kumagai and Oba) uses a static permittivity taken as 11.0 to 13.6 by axis. In our DFT code's perturbation theory with r²SCAN a polar vibration is too near zero in frequency to fix the permittivity, and that vibration is taken as real and very soft.", "The band edges are HSE06's, by our DFT code, 0.4 eV apart. Aligned by the mean electrostatic potential, HSE06's valence-band top lies 0.05 eV below r²SCAN+rVV10's, and its conduction-band bottom 0.10 eV above r²SCAN+rVV10's, whose gap is 0.22 eV with the supercell's settings. These values leave out spin–orbit coupling, which narrows the ground state's gap by 0.11 eV. Unless it is said below, a deep level stays put while those edges move, so its depth changes by that edge's shift.", "The defect's levels aren't settled, since at a charge of +3, +1 and −1 the whole cell rearranged.", "These further numbers aren't settled. States at a charge of +3, +1 and −1 aren't counted, since the whole cell rearranged. If they are counted, then by r²SCAN+rVV10's own states, at +3, +1 and −1, (+1/−1) lies 0.00 eV above the valence-band top, and the uncounted state at a charge of +3 misses being stable by 0.75 eV. The formation energy in mid-gap is then 1.87 eV, under the conditions of growth that favour the defect most.", "The remaining notes are on the crystal's structure and ground state.", "In r²SCAN+rVV10, a gap as narrow as this crystal's is often half the real one, or less."]}, "run_times": {"this_property": ["Our DFT code, r²SCAN single point, 2 runs (3 atoms): 4 s (540 k-points) and 6 s (144 k-points) on 4 vCPUs.", "Our DFT code, r²SCAN single point with band energies, 3 runs (3 atoms): from 3 s (243 k-points, bands at 4 k-points) to 8 s (375 k-points, bands at 208 k-points) on 4 vCPUs (Intel Xeon 6975P-C), summing to 17 s.", "Our DFT code, HSE06 single point with band energies (3 atoms, 243 k-points, bands at 4 k-points): 39 s on 16 vCPUs (AMD EPYC).", "Our DFT code, r²SCAN DFPT Γ-point phonons, permittivity and Born charges with their ground state (3 atoms, 375 k-points, 1,536-point k-mesh for the density and further k-points of its own for the field's response): 2.2 min on 4 vCPUs (Intel Xeon Platinum 8488C).", "pydefect, finite-size charge corrections, 15 runs: 2 to 3 s each on 4 vCPUs, summing to 32 s.", "Its runs, timed or not, include those on the perfect crystal, and any on an element, but not those behind its hull of competing phases."]}}